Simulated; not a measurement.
{"material": "Ir(111) on SiC(11−20) (4H structure)", "family": "metal films on ceramics with which they would react", "design": {"metal": "Ir(111)", "substrate": "4H-SiC(11-20)"}, "interface": "Ir(111) on SiC(11−20) (4H structure)", "metal_structure": "fcc", "model": "A clean film on a clean face, at 0 K. It is strained to a common cell with at least six of its atoms to a layer, and never to a smaller one or a multiple of that, even where the two lattices match, so it usually meets the face at many different sites. The work of adhesion is the work to part them, or twice the metal's surface energy if that is less. The contact angle follows from it by the Young–Dupré equation.", "method": "r²SCAN+rVV10 with PAW at 450 eV, in the DFT code. The learned potential PET-MAD searched for the face's reconstruction and the film's placing, and DFT relaxed the lowest that it found, with the ceramic's lower half held and the film's outer layers rigid. There is no dipole correction. Each material's crystal and surface energy, and an insulator's band edges, were calculated once beforehand, and aren't among this design's timed runs.", "check_against_measurements": {"summary": "This method failed its check. On 45 pairs that would react, changes in the work of adhesion were 1.3 J/m² from those of liquid drops, mostly read at second hand, where 0.45 was allowed and predicting none gives 0.94. Under half of the large changes had the right sign. The drops' works were divided by 0.78, for temperature. A real drop lies on the products of its reaction, while this film lies on the unreacted crystal. The angle was not scored, and the height and any barrier are unchecked.", "properties": {}}, "known_limit": "The work to part is the strained film's, while the metal's surface energy is the unstrained one. The contact angle, the cap on the work of adhesion and any interface energy therefore mix the two, and may be biased where the strain changes the film's area by over 5%, as it does in this cell. The size of that bias wasn't calculated.", "work_of_adhesion_J_per_m2": 3.59, "work_to_part_J_per_m2": 3.59, "work_to_part_before_sides_relax_J_per_m2": 4.62, "work_to_part_by_PET_MAD_J_per_m2": 3.03, "given_back_as_sides_relax_J_per_m2": {"film": 0.33, "ceramic": 0.71}, "contact_angle_degrees": 76, "metal_surface_energy_J_per_m2": 2.91, "ceramic_surface_energy_mean_of_both_faces_J_per_m2": 3.26, "first_layer_above_highest_ceramic_atom_angstrom": 2.0, "first_layer_to_nearest_ceramic_atom": {"Ir–Si": {"least_angstrom": 2.29, "mean_angstrom": 2.58, "film_atoms": 18, "film_atoms_near_the_least": 12, "near_means_within_angstrom": 0.35}, "Ir–C": {"least_angstrom": 2.13, "mean_angstrom": 2.61, "film_atoms": 18, "film_atoms_near_the_least": 10, "near_means_within_angstrom": 0.35}}, "in_the_top_angstrom_of_a_cell_of_the_bare_face": "4 C and 4 Si", "area_angstrom2": 107.2, "film_principal_strains": [0.0027, -0.0668], "angle_as_laid_between_film_shortest_in_plane_bond_and_face_shortest_repeat_degrees": 0.0, "k_mesh": [5, 2, 1], "electron_barrier_with_HSE06_edges_eV": 1.83, "ceramic_HSE06_gap_on_its_mesh_eV": 3.14, "barrier_range_over_the_middle_atoms_eV": 0.42, "barrier_definition": "The bulk's HSE06 conduction edge, lined up on the electrostatic potential at the slab's middle atoms, less the slab's r²SCAN+rVV10 Fermi level. The range is the span of those atoms' line-ups. That span is between single sites of a thin, relaxed slab, and isn't the mean's error. In 173 test designs the innermost atoms alone moved the mean by at most about 0.25 eV.", "bulk_HSE06_and_r2SCAN_edges_seconds_on_16_CPUs": 20, "crystals": ["SiC is indexed in P63mc, with a = 3.075 Å, c = 10.067 Å, as DFT relaxed it. It started from the Materials Project's entry mp-11714, which PET-MAD relaxed first."], "structure_relaxed_by_PET_MAD": {"cell_angstrom": [[5.326, 0.0, 0.0], [0.0, 20.133, 0.0], [0.0, 0.0, 27.602]], "elements": ["Si", "Si", "Si", "Si", "Si", "Si", "Si", "Si", "C", "C", "C", "C", "C", "C", "C", "C", "Si", "Si", "Si", "Si", "Si", "Si", "Si", "Si", "C", "C", "C", "C", "C", "C", "C", "C", "Si", "Si", "Si", "Si", "Si", "Si", "Si", "Si", "C", "C", "C", "C", "C", "C", "C", "C", "Si", "Si", "Si", "Si", "Si", "Si", "C", "C", "C", "C", "C", "C", "Si", "Si", "C", "C", "Si", "Si", "Si", "Si", "Si", "Si", "Si", "Si", "C", "C", "C", "C", "C", "C", "C", "C", "Si", "Si", "Si", "Si", "C", "C", "C", "C", "Si", "Si", "Si", "Si", "C", "C", "C", "C", "Ir", "Ir", "Ir", "Ir", "Ir", "Ir", "Ir", "Ir", "Ir", "Ir", "Ir", "Ir", "Ir", "Ir", "Ir", "Ir", "Ir", "Ir", "Ir", "Ir", "Ir", "Ir", "Ir", "Ir", "Ir", "Ir", "Ir", "Ir", "Ir", "Ir", "Ir", "Ir", "Ir", "Ir", "Ir", "Ir", "Ir", "Ir", "Ir", "Ir", "Ir", "Ir", "Ir", "Ir", "Ir", "Ir", "Ir", "Ir", "Ir", "Ir", "Ir", "Ir", "Ir", "Ir", "Ir", "Ir", "Ir", "Ir", "Ir", "Ir", "Ir", "Ir", "Ir", "Ir", "Ir", "Ir", "Ir", "Ir", "Ir", "Ir", "Ir", "Ir"], "positions_angstrom": [[2.496, 9.962, 5.727], [2.496, 20.029, 5.727], [2.832, 4.929, 5.728], [2.832, 14.996, 5.728], [4.251, 7.463, 5.771], [4.251, 17.53, 5.771], [1.077, 2.43, 5.772], [1.077, 12.497, 5.772], [2.67, 8.221, 5.5], [2.67, 18.287, 5.5], [2.658, 3.188, 5.5], [2.658, 13.254, 5.5], [4.407, 5.729, 5.589], [4.407, 15.796, 5.589], [0.92, 0.696, 5.589], [0.92, 10.763, 5.589], [5.321, 10.085, 7.027], [5.321, 0.018, 7.027], [0.006, 5.052, 7.027], [0.006, 15.118, 7.027], [1.783, 7.565, 6.996], [1.783, 17.632, 6.996], [3.544, 2.532, 6.996], [3.544, 12.598, 6.996], [0.022, 8.208, 7.049], [0.022, 18.274, 7.049], [5.305, 3.175, 7.049], [5.305, 13.241, 7.049], [1.762, 5.681, 7.034], [1.762, 15.748, 7.034], [3.565, 0.648, 7.034], [3.565, 10.714, 7.034], [2.663, 10.066, 8.603], [2.663, -0.0, 8.603], [2.663, 5.033, 8.603], [2.663, 15.1, 8.603], [4.438, 7.549, 8.603], [4.438, 17.616, 8.603], [0.888, 2.516, 8.603], [0.888, 12.583, 8.603], [2.663, 8.18, 8.603], [2.663, 18.246, 8.603], [2.663, 3.146, 8.603], [2.663, 13.213, 8.603], [4.438, 5.656, 8.603], [4.438, 15.723, 8.603], [0.888, 0.623, 8.603], [0.888, 10.69, 8.603], [-0.007, 10.073, 10.139], [0.019, 0.0, 10.149], [-0.001, 5.028, 10.135], [-0.011, 15.098, 10.138], [1.772, 7.548, 10.121], [1.779, 17.606, 10.138], [-0.001, 8.184, 10.146], [0.013, 18.247, 10.134], [-0.009, 3.141, 10.151], [-0.005, 13.209, 10.138], [1.773, 5.654, 10.129], [1.758, 15.719, 10.127], [3.543, 2.502, 10.147], [3.549, 12.589, 10.14], [3.568, 0.615, 10.136], [3.545, 10.697, 10.144], [2.658, 10.101, 11.705], [2.697, -0.039, 11.696], [2.679, 5.001, 11.676], [2.64, 15.094, 11.687], [4.418, 7.543, 11.687], [4.448, 17.599, 11.682], [0.868, 2.502, 11.728], [0.883, 12.596, 11.707], [2.684, 8.23, 11.648], [2.699, 18.232, 11.656], [2.626, 3.13, 11.683], [2.638, 13.222, 11.657], [4.415, 5.665, 11.645], [4.386, 15.736, 11.635], [0.949, 0.627, 11.676], [0.87, 10.695, 11.685], [5.351, 10.096, 13.26], [5.428, 20.059, 13.192], [-0.029, 5.052, 13.197], [-0.065, 15.146, 13.177], [-0.014, 8.18, 13.227], [0.085, 18.206, 13.146], [5.219, 3.153, 13.212], [5.296, 13.291, 13.154], [1.694, 7.53, 13.011], [1.828, 17.576, 13.183], [3.509, 2.411, 13.191], [3.545, 12.674, 13.199], [1.713, 5.701, 13.061], [1.697, 15.728, 13.138], [3.676, 0.547, 13.151], [3.525, 10.797, 13.242], [7.981, 17.895, 15.406], [5.281, 17.901, 15.216], [3.811, 20.187, 15.252], [6.512, 20.174, 15.379], [5.208, 22.438, 15.203], [3.675, 24.67, 15.542], [7.812, 22.429, 15.354], [6.313, 24.655, 15.594], [4.831, 26.849, 14.896], [3.335, 28.964, 15.509], [7.554, 26.737, 15.028], [6.044, 28.978, 15.459], [4.556, 31.191, 15.388], [3.015, 33.418, 15.434], [7.245, 31.133, 14.809], [5.743, 33.432, 15.222], [4.3, 15.545, 15.351], [7.006, 15.542, 15.243], [8.171, 16.346, 17.632], [5.516, 16.344, 17.612], [4.035, 18.593, 17.63], [6.684, 18.591, 17.635], [5.212, 20.833, 17.618], [3.762, 23.044, 17.655], [7.887, 20.828, 17.676], [6.419, 23.05, 17.693], [4.928, 25.305, 17.735], [3.447, 27.513, 17.643], [7.598, 25.303, 17.74], [6.113, 27.515, 17.679], [4.628, 29.759, 17.712], [3.138, 32.001, 17.694], [7.283, 29.764, 17.646], [5.817, 31.993, 17.563], [4.331, 34.238, 17.638], [6.975, 34.238, 17.65], [2.984, 14.839, 19.889], [5.647, 14.839, 19.889], [4.168, 17.076, 19.889], [6.83, 17.076, 19.889], [5.351, 19.313, 19.889], [3.872, 21.55, 19.889], [8.014, 19.313, 19.889], [6.534, 21.55, 19.889], [5.055, 23.787, 19.889], [3.576, 26.024, 19.889], [7.718, 23.787, 19.889], [6.239, 26.024, 19.889], [4.759, 28.261, 19.889], [3.28, 30.498, 19.889], [7.422, 28.261, 19.889], [5.943, 30.498, 19.889], [4.463, 32.735, 19.889], [7.126, 32.735, 19.889], [8.112, 17.822, 22.102], [5.45, 17.822, 22.102], [3.97, 20.059, 22.102], [6.633, 20.059, 22.102], [5.154, 22.296, 22.102], [3.674, 24.533, 22.102], [7.816, 22.296, 22.102], [6.337, 24.533, 22.102], [4.858, 26.77, 22.102], [3.378, 29.007, 22.102], [7.521, 26.77, 22.102], [6.041, 29.007, 22.102], [4.562, 31.244, 22.102], [3.083, 33.481, 22.102], [7.225, 31.244, 22.102], [5.745, 33.481, 22.102], [4.266, 15.585, 22.102], [6.929, 15.585, 22.102]]}, "structure_relaxed_by_DFT": {"cell_angstrom": [[5.326, 0.0, 0.0], [0.0, 20.133, 0.0], [0.0, 0.0, 27.602]], "elements": ["Si", "Si", "Si", "Si", "Si", "Si", "Si", "Si", "C", "C", "C", "C", "C", "C", "C", "C", "Si", "Si", "Si", "Si", "Si", "Si", "Si", "Si", "C", "C", "C", "C", "C", "C", "C", "C", "Si", "Si", "Si", "Si", "Si", "Si", "Si", "Si", "C", "C", "C", "C", "C", "C", "C", "C", "Si", "Si", "Si", "Si", "Si", "Si", "C", "C", "C", "C", "C", "C", "Si", "Si", "C", "C", "Si", "Si", "Si", "Si", "Si", "Si", "Si", "Si", "C", "C", "C", "C", "C", "C", "C", "C", "Si", "Si", "Si", "Si", "C", "C", "C", "C", "Si", "Si", "Si", "Si", "C", "C", "C", "C", "Ir", "Ir", "Ir", "Ir", "Ir", "Ir", "Ir", "Ir", "Ir", "Ir", "Ir", "Ir", "Ir", "Ir", "Ir", "Ir", "Ir", "Ir", "Ir", "Ir", "Ir", "Ir", "Ir", "Ir", "Ir", "Ir", "Ir", "Ir", "Ir", "Ir", "Ir", "Ir", "Ir", "Ir", "Ir", "Ir", "Ir", "Ir", "Ir", "Ir", "Ir", "Ir", "Ir", "Ir", "Ir", "Ir", "Ir", "Ir", "Ir", "Ir", "Ir", "Ir", "Ir", "Ir", "Ir", "Ir", "Ir", "Ir", "Ir", "Ir", "Ir", "Ir", "Ir", "Ir", "Ir", "Ir", "Ir", "Ir", "Ir", "Ir", "Ir", "Ir"], "positions_angstrom": [[2.496, 9.962, 5.727], [2.496, 20.029, 5.727], [2.832, 4.929, 5.728], [2.832, 14.996, 5.728], [4.251, 7.463, 5.771], [4.251, 17.53, 5.771], [1.077, 2.43, 5.772], [1.077, 12.497, 5.772], [2.67, 8.221, 5.5], [2.67, 18.287, 5.5], [2.658, 3.188, 5.5], [2.658, 13.254, 5.5], [4.407, 5.729, 5.589], [4.407, 15.796, 5.589], [0.92, 0.696, 5.589], [0.92, 10.763, 5.589], [5.321, 10.085, 7.027], [5.321, 0.018, 7.027], [0.006, 5.052, 7.027], [0.006, 15.118, 7.027], [1.783, 7.565, 6.996], [1.783, 17.632, 6.996], [3.544, 2.532, 6.996], [3.544, 12.598, 6.996], [0.022, 8.208, 7.049], [0.022, 18.274, 7.049], [5.305, 3.175, 7.049], [5.305, 13.241, 7.049], [1.762, 5.681, 7.034], [1.762, 15.748, 7.034], [3.565, 0.648, 7.034], [3.565, 10.714, 7.034], [2.663, 10.066, 8.603], [2.663, -0.0, 8.603], [2.663, 5.033, 8.603], [2.663, 15.1, 8.603], [4.438, 7.549, 8.603], [4.438, 17.616, 8.603], [0.888, 2.516, 8.603], [0.888, 12.583, 8.603], [2.663, 8.18, 8.603], [2.663, 18.246, 8.603], [2.663, 3.146, 8.603], [2.663, 13.213, 8.603], [4.438, 5.656, 8.603], [4.438, 15.723, 8.603], [0.888, 0.623, 8.603], [0.888, 10.69, 8.603], [-0.004, 10.072, 10.137], [0.022, -0.002, 10.141], [-0.004, 5.028, 10.134], [-0.018, 15.1, 10.13], [1.774, 7.551, 10.121], [1.776, 17.609, 10.127], [0.001, 8.187, 10.148], [0.013, 18.249, 10.136], [-0.011, 3.146, 10.147], [-0.007, 13.209, 10.135], [1.771, 5.659, 10.14], [1.748, 15.724, 10.12], [3.544, 2.505, 10.136], [3.549, 12.593, 10.129], [3.575, 0.62, 10.131], [3.547, 10.699, 10.151], [2.658, 10.097, 11.705], [2.702, -0.045, 11.678], [2.676, 4.998, 11.684], [2.629, 15.098, 11.666], [4.416, 7.543, 11.679], [4.439, 17.6, 11.676], [0.878, 2.498, 11.702], [0.892, 12.599, 11.689], [2.681, 8.226, 11.661], [2.693, 18.234, 11.642], [2.632, 3.133, 11.671], [2.638, 13.232, 11.637], [4.412, 5.667, 11.65], [4.372, 15.74, 11.622], [0.959, 0.629, 11.657], [0.872, 10.695, 11.689], [5.348, 10.092, 13.249], [5.431, 20.06, 13.157], [-0.046, 5.037, 13.192], [-0.064, 15.143, 13.137], [-0.011, 8.17, 13.221], [0.085, 18.217, 13.128], [5.222, 3.144, 13.174], [5.304, 13.303, 13.117], [1.695, 7.51, 13.025], [1.809, 17.576, 13.145], [3.517, 2.407, 13.156], [3.554, 12.698, 13.155], [1.709, 5.684, 13.095], [1.673, 15.742, 13.101], [3.695, 0.553, 13.11], [3.486, 10.831, 13.255], [8.037, 17.922, 15.322], [5.335, 17.927, 15.244], [3.84, 20.202, 15.226], [6.553, 20.21, 15.307], [5.213, 22.445, 15.163], [3.686, 24.683, 15.428], [7.811, 22.444, 15.297], [6.351, 24.662, 15.484], [4.828, 26.888, 14.906], [3.348, 29.022, 15.443], [7.564, 26.794, 15.077], [6.044, 29.026, 15.414], [4.56, 31.241, 15.289], [3.031, 33.48, 15.363], [7.261, 31.191, 14.858], [5.737, 33.487, 15.198], [4.279, 15.608, 15.273], [6.988, 15.602, 15.232], [8.198, 16.385, 17.542], [5.545, 16.376, 17.516], [4.064, 18.627, 17.541], [6.712, 18.626, 17.52], [5.239, 20.867, 17.54], [3.794, 23.086, 17.538], [7.912, 20.861, 17.591], [6.444, 23.091, 17.586], [4.964, 25.339, 17.622], [3.49, 27.542, 17.548], [7.631, 25.332, 17.66], [6.157, 27.547, 17.587], [4.65, 29.795, 17.623], [3.175, 32.034, 17.607], [7.313, 29.799, 17.579], [5.86, 32.019, 17.461], [4.359, 34.272, 17.531], [7.004, 34.275, 17.551], [3.023, 14.869, 19.807], [5.686, 14.869, 19.807], [4.207, 17.106, 19.807], [6.87, 17.106, 19.807], [5.39, 19.343, 19.807], [3.911, 21.58, 19.807], [8.053, 19.343, 19.807], [6.574, 21.58, 19.807], [5.094, 23.817, 19.807], [3.615, 26.054, 19.807], [7.757, 23.817, 19.807], [6.278, 26.054, 19.807], [4.798, 28.291, 19.807], [3.319, 30.528, 19.807], [7.461, 28.291, 19.807], [5.982, 30.528, 19.807], [4.503, 32.765, 19.807], [7.165, 32.765, 19.807], [8.152, 17.852, 22.02], [5.489, 17.852, 22.02], [4.009, 20.089, 22.02], [6.672, 20.089, 22.02], [5.193, 22.326, 22.02], [3.714, 24.563, 22.02], [7.856, 22.326, 22.02], [6.376, 24.563, 22.02], [4.897, 26.8, 22.02], [3.418, 29.037, 22.02], [7.56, 26.8, 22.02], [6.08, 29.037, 22.02], [4.601, 31.274, 22.02], [3.122, 33.511, 22.02], [7.264, 31.274, 22.02], [5.785, 33.511, 22.02], [4.305, 15.615, 22.02], [6.968, 15.615, 22.02]]}, "notes_on_the_results": {"warnings": ["By PET-MAD's energies of known phases, these two would react, by 0.29 eV an atom. This is their contact before any new phase has grown."]}, "run_times": ["search of a film's placings with PET-MAD (168 atoms): 298 s on 16 vCPUs (AMD EPYC).", "r²SCAN+rVV10 relaxation of a slab, 5 runs (72 to 168 atoms): 70 to 1,156 s each on 16 vCPUs (AMD EPYC).", "r²SCAN+rVV10 levels of a slab (168 atoms): 197 s on 16 vCPUs (Intel Xeon)."]}